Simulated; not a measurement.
{"formula": "CaAg2NpS4", "space_group": "I-4m2", "property": "refractive index and optical absorption", "method": {"name": "r²SCAN by independent particles, moved to HSE06's gap, without excitons, local fields, phonons or spin–orbit coupling", "program": "dft", "known_error": "In our test on PbTe, whose gap spin–orbit coupling nearly closes, this method falsely made it a solar cell of 28% efficiency."}, "notes": ["Spin–orbit coupling, which is left out, splits a partly filled f shell, and may change the gap and this spectrum markedly.", "The onsets share the error of HSE06's gap. We have no test on such magnets, and in our tests on four magnetic dioxides of actinides HSE06 missed the measured gap by 0.3 eV on average.", "Coordinates of k are in the reciprocal axes of the conventional cell.", "The remaining notes are on the crystal's structure and ground state.", "A partly filled 5f shell has several states in r²SCAN, and a calculation can end in one that is up to 0.1 eV per atom above the lowest, with another gap and another ranking of the magnetic orders.", "The ground state's moments on neptunium are the spins alone, without the orbital moments that spin–orbit coupling brings. The real moments on neptunium, and their order, may be quite different, or they may vanish.", "r²SCAN puts the filled 5f levels of neptunium too high and the empty ones too low, so the real gap may be much wider than r²SCAN's.", "The ground state's two gaps alone don't show whether spin–orbit coupling has inverted the bands.", "With spin–orbit coupling a gap in r²SCAN is usually too narrow, unless the bands are inverted, so it needn't be nearer the real one than the gap without.", "r²SCAN can choose the wrong magnetic order, or give one to a crystal that really has none."], "caution": "Some of these results are doubtful; see the notes after them.", "values": {"refractive_index_at_long_wavelengths": 3.11, "electronic_permittivity": 9.7, "refractive_index_at_589_nm": 2.75, "refractive_index_at_589_nm_by_polarisation": {"across c": 2.75, "along c": 2.76}, "birefringence_at_long_wavelengths": 0.329, "birefringence_at_589_nm": 0.006, "abbe_number": null, "onset_of_direct_absorption_at_1_per_μm_eV": 0.62, "onset_above_band_gap_eV": 0.01, "onset_of_direct_absorption_at_10_per_μm_eV": 0.98, "direct_absorption_at_589_nm_per_μm": 12, "efficiency_of_an_ideal_solar_cell_0.5_μm_thick_by_direct_absorption_percent": 19.1}, "structure": {"cell": {"a": 5.455, "c": 11.819}, "sites": [["Ag", "2a", 0, 0, 0], ["Ag", "2c", 0, 0.5, 0.25], ["Ca", "2b", 0, 0, 0.5], ["Np", "2d", 0, 0.5, 0.75], ["S", "4e", 0, 0, 0.2607], ["S", "4f", 0, 0.5, 0.5241]], "relaxed_in": "r²SCAN", "starting_structure": "a calculated one from the Alexandria database"}, "ground_state": {"method": "r²SCAN", "program": "dft", "energy_above_hull_meV_per_atom": 23, "magnetic_order": "ferromagnetic"}, "notes_on_the_results": {"notes": ["Spin–orbit coupling takes much of r²SCAN's gap, so this spectrum, which lacks it, may be far from the real one.", "Every transition is moved up by 0.37 eV, which makes the least direct gap 0.62 eV, as in HSE06. That is also its band gap, to within 0.02 eV.", "The transition across r²SCAN's least direct gap, at the zone-boundary point k = (0.5, 0.5, 0.5), is weak: its Kane energy 2|p|²/m is 0.26 eV, as a mean over polarisations (0.39 across c and 0.00 along c). The first transition at that point whose mean Kane energy is 1 eV or more lies 1.08 eV higher.", "The polarisations' onsets lie close together: their spread, from where one reaches 1 per μm to where all do, is 0.04 eV.", "Up to 8 eV, the mean ε₂, smoothed by 0.1 eV, has peaks of 5.5 at 1.0 eV, 2.8 at 2.1 eV, 8.7 at 4.7 eV and 7.8 at 7.2 eV.", "Light of 589 nm lies above the direct gap, so the index there is the real part of a complex one, which we haven't tested and which can change fast with the wavelength. The mean index doesn't rise from 656 nm to 486, where it is 2.77 and 2.73, so it has no Abbe number.", "Sunlight (AM1.5G) offers 61.9 mA/cm² above the band gap of 0.61 eV, of which a film 500 nm thick on a mirror, with no reflection at its front, absorbs 61.2. With only the radiative loss of a perfect absorber with that gap, a film's efficiency would be 19.1%. That is as uncertain as the absorption near the edge.", "The shift exceeds the gap that it corrects, so the strength of the absorption near the edge is uncertain. Where that absorption is strong, the index is uncertain too, even at long wavelengths. In a magnet one shift for all transitions is crude, and those within an ion's own shell, which colour many such crystals, are missing. With Np, spin–orbit coupling could lower the edge by anything from almost nothing to about 1.2 eV, and no value from this spectrum is corrected for that. If p, d or f levels of Np form a band edge, spin–orbit coupling mixes them, which can brighten a weak or forbidden transition, though not one that parity forbids. r²SCAN misplaces the f levels of Np, so the transitions from or to them are unreliable."]}, "run_times": {"this_property": ["HSE06 single point with band energies, 3 runs (8 atoms, 75 k-points, spin-polarised): from 2.6 min (bands at 3 k-points) to 8.6 min (bands at 7 k-points) on 16 vCPUs (Intel Xeon), summing to 17 min.", "PBEsol+U single point, 2 runs (8 atoms, 16 k-points, spin-polarised): 8 to 18 s each on 4 vCPUs (Intel Xeon).", "PBEsol+U search for the lowest filling of the orbitals (8 atoms, 16 k-points, spin-polarised, light settings): 42 s on 4 vCPUs (Intel Xeon).", "r²SCAN single point with independent-particle optics, 2 runs (8 atoms, 256 k-points, spin-polarised): 1.9 min (1 k-point for the optics, 28 empty bands) and 8.1 min (51 empty bands, k·p interpolation between the k-points) on 4 vCPUs (Intel Xeon).", "Together these used 5.2 vCPU-hours."]}}